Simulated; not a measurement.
{"formula": "Au2ZnSn", "space_group": "P2_1/m", "property": "orbital make-up of the electronic states", "method": {"name": "r²SCAN, with Löwdin's projections of the states", "program": "our DFT code", "known_error": "In our tests on 61 crystals, our DFT code and VASP agreed within 0.05 eV on a centre and 1 point on a share nine times in ten, but another choice of orbitals often changes a share by 10 to 60% of itself, and typically moves a centre by 0.1 eV, or by 0.3 for an early metal's d and 0.7 for a metal's p."}, "notes": ["Our DFT code projects the states on free atoms' orbitals, made orthogonal by Löwdin's method, and our own script averages over energy, so counts and shares are approximate.", "A shell's centre is the mean energy of the middle 80% of its filled states, over all its element's atoms, and its marks are the means around their 10% and 90% points. Its count includes its share of the bonds, so a formally empty shell has one too.", "In our tests against measurement (in arXiv:1505.05245 and arXiv:2007.11150), r²SCAN put the d states of Zn and Cd 1.6 to 3.2 eV too high.", "Energies are from the Fermi level, and states are counted down to −12 eV, or −17 for Zn 3d, Sn 5s and Sn 5p. A shell may have gaps between its marks, so its centre is a mean and needn't be a level. Weight in a distant band can pull a mark far out, and the centre too.", "Densities of states are of both spins, and are converged to about 5%, except beside narrow peaks and in dips. Those at the Fermi level are averaged over about 0.1 eV, so beside a steep edge they take in its tail.", "These states are calculated without spin–orbit coupling, which would split Au 5d and Sn 5p."], "caution": "Some of these results are doubtful; see the notes after them.", "structure": {"cell": {"a": 5.53, "b": 3.86, "c": 7.564, "beta": 107.68}, "sites": [["Au", "2e", 0.0673, 0.25, 0.3722], ["Au", "2e", 0.6636, 0.25, 0.7981], ["Zn", "2e", 0.6134, 0.25, 0.4199], ["Sn", "2e", 0.2198, 0.25, 0.8962]], "relaxed_in": "r²SCAN", "starting_structure": "a calculated one from the Alexandria database"}, "values": {"filled_shells": {"Au 5d": {"electrons_per_atom": 9.7, "centre_eV": -4.92, "lower_mark_eV": -6.5, "upper_mark_eV": -3.5}, "Zn 3d": {"electrons_per_atom": 10.0, "centre_eV": -7.73, "lower_mark_eV": -8.0, "upper_mark_eV": -6.8}, "Sn 5s": {"electrons_per_atom": 1.8, "centre_eV": -6.89, "lower_mark_eV": -9.9, "upper_mark_eV": -1.5}, "Sn 5p": {"electrons_per_atom": 2.7, "centre_eV": -3.65, "lower_mark_eV": -7.5, "upper_mark_eV": -0.6}}, "states_at_the_fermi_level_per_eV_per_atom": 0.33, "mean_states_per_eV_per_atom_in_ranges_from_the_fermi_level": {"−1.5 to 0 eV": 0.35, "−0.3 to 0 eV": 0.34, "0 to 0.3 eV": 0.32, "0 to 1.5 eV": 0.33}, "shares_at_the_fermi_level_percent": {"Sn 5p": 37, "Au 5d": 12, "Sn 5s": 6, "the rest": 44}, "states_at_the_fermi_level_per_eV_per_atom_of_its_element": {"Au 5d": 0.081, "Zn 3d": 0.006, "Sn 5s": 0.08, "Sn 5p": 0.48}}, "ground_state": {"method": "r²SCAN", "program": "our DFT code", "energy_above_hull_meV_per_atom": 60, "magnetic_order": "none"}, "repeats": [{"of": "the analysis of the shells", "report": ["Our own script projected VASP's r²SCAN states of our DFT code's structure on free atoms' orbitals, made orthogonal by Löwdin's method, so counts and shares are approximate.", "Filled states per atom, of the shells that this analysis covers, with their centre, and in brackets their mean energies around the 10% and the 90% mark: Au 5d, 9.7 electrons at −4.94 eV (−6.52 to −3.49); Zn 3d, 10.0 electrons at −7.73 eV (−8.05 to −6.78); Sn 5s, 1.8 electrons at −6.85 eV (−9.86 to −1.50); Sn 5p, 2.7 electrons at −3.64 eV (−7.51 to −0.57).", "Energies are from the Fermi level, and states are counted down to −12 eV, or −17 for Zn 3d, Sn 5s and Sn 5p. A shell may have gaps between its marks, and a little weight in a distant band can pull either one far out."]}, {"of": "the analysis of the Fermi level", "report": ["Our own script projected VASP's r²SCAN states of our DFT code's structure on free atoms' orbitals, made orthogonal by Löwdin's method, so counts and shares are approximate.", "States at the Fermi level, per eV and per atom of each element: Au 5d 0.082, Zn 3d 0.006, Sn 5s 0.084 and Sn 5p 0.500. So the states there are 12% Au 5d, 6% Sn 5s, 37% Sn 5p and 44% in other orbitals.", "All the states, of both spins, per eV and atom: 0.339 at the Fermi level. Below it they average 0.341 over 0.3 eV and 0.347 over 1.5 eV, and above it 0.324 and 0.326.", "Within 1.5 eV of the Fermi level, and averaged over about 0.1 eV, that density is highest (0.38) at −1.10 eV. It is lowest (0.30) at +0.40 eV."]}], "notes_on_the_results": {"notes": ["Within 1.5 eV of the Fermi level the density of states, per eV and atom and averaged over about 0.1 eV, is highest (0.38) at −1.10 eV. Within 1.5 eV of the Fermi level it is lowest (0.30) at +0.40 eV.", "The rest of the states lies in shells that aren't named, such as most elements' outer s, or in no orbital, as between the atoms. At the Fermi level it is so large that the named shells are a poor description. Most metals' empty p shells aren't projected on, so their neighbours' counts and shares take in part of that weight."]}, "run_times": {"this_property": ["Our DFT code, r²SCAN single point with density of states (8 atoms, 315 k-points, 1,989-point k-mesh for the density of states): 26 s on 16 vCPUs (AMD EPYC)."]}}